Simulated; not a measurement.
{"formula": "MgGeSe2", "space_group": "P-3m1", "property": "orbital make-up of the electronic states", "method": {"name": "r²SCAN, with Löwdin's projections of the states", "program": "our DFT code", "known_error": "In our tests on 61 crystals, our DFT code and VASP agreed within 0.05 eV on a centre and 1 point on a share nine times in ten, but another choice of orbitals often changes a share by 10 to 60% of itself, and typically moves a centre by 0.1 eV, or by 0.3 for an early metal's d and 0.7 for a metal's p."}, "notes": ["Our DFT code projects the states on free atoms' orbitals, made orthogonal by Löwdin's method, and our own script averages over energy, so counts and shares are approximate.", "A shell's centre is the mean energy of the middle 80% of its filled states, over all its element's atoms, and its marks are the means around their 10% and 90% points. Its count includes its share of the bonds, so a formally empty shell has one too.", "Energies are from the valence-band top, and states are counted down to −17 eV. A shell may have gaps between its marks, so its centre is a mean and needn't be a level. Weight in a distant band can pull a mark far out, and the centre too.", "The shares of the highest filled and the lowest empty state are means over any states that are degenerate with them. Those within 0.3 eV can differ, since a flatter band nearby can outweigh that state.", "These states are calculated without spin–orbit coupling, which would split Se 4p.", "The remaining notes are on the crystal's structure and ground state.", "The gap in r²SCAN is typically 20 to 30% too narrow, by our tests."], "caution": "Some of these results are doubtful; see the notes after them.", "structure": {"cell": {"a": 3.927, "c": 6.58}, "sites": [["Mg", "1a", 0, 0, 0], ["Ge", "1b", 0, 0, 0.5], ["Se", "2d", "1/3", "2/3", 0.238]], "relaxed_in": "r²SCAN", "starting_structure": "a calculated one from the Alexandria database"}, "values": {"filled_shells": {"Ge 4s": {"electrons_per_atom": 2.0, "centre_eV": -6.97, "lower_mark_eV": -10.3, "upper_mark_eV": -1.0}, "Ge 4p": {"electrons_per_atom": 1.8, "centre_eV": null, "lower_mark_eV": null, "upper_mark_eV": -2.3}, "Se 4p": {"electrons_per_atom": 4.9, "centre_eV": -3.03, "lower_mark_eV": -5.8, "upper_mark_eV": -1.3}}, "shares_within_0.3_eV_of_the_valence_band_top_percent": {"Se 4p": 70, "Ge 4s": 23, "Ge 4p": 2, "the rest": 4}, "shares_within_0.3_eV_of_the_conduction_band_bottom_percent": {"Ge 4p": 51, "Se 4p": 9, "the rest": 40}, "shares_of_the_highest_filled_state_percent": {"Se 4p": 66, "Ge 4s": 26, "the rest": 8}, "shares_of_the_lowest_empty_state_percent": {"Ge 4p": 60, "the rest": 40}}, "ground_state": {"method": "r²SCAN", "program": "our DFT code", "energy_above_hull_meV_per_atom": 142, "magnetic_order": "none"}, "notes_on_the_results": {"notes": ["Part of Ge 4p lies far down, among the s bands, which pull its lower mark down to −13.0 eV, and can pull its centre too, which comes out at −4.81 eV, so neither is given as a value.", "The rest of the states lies in shells that aren't named, such as most elements' outer s, or in no orbital, as between the atoms. At the conduction-band bottom it is so large that the named shells are a poor description. Most metals' empty p shells aren't projected on, so their neighbours' counts and shares take in part of that weight."]}, "run_times": {"this_property": ["Our DFT code, r²SCAN single point with density of states (4 atoms, 256 k-points, 2,304-point k-mesh for the density of states): 13 s on 4 vCPUs (AMD EPYC)."]}}